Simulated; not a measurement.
{"formula": "PbCrAsO6", "space_group": "P312", "property": "orbital make-up of the electronic states", "method": {"name": "r²SCAN+U (U = 1 eV on Cr), with Löwdin's projections of the states", "program": "our DFT code", "known_error": "In our tests on eleven compounds of Cr to Ni, VASP's U, which acts on other orbitals than our DFT code's, gave the d states 1 to 9 points more of the valence edge, in one made the lowest empty state another band's, and moved the d states' centre up by up to 0.4 eV and the anion's p down by up to 0.6 in the five where those were compared, while another choice of orbitals often changes a share by 10 to 60% of itself."}, "notes": ["Our DFT code projects the states on free atoms' orbitals, made orthogonal by Löwdin's method, and our own script averages over energy, so counts and shares are approximate.", "A shell's centre is the mean energy of the middle 80% of its filled states, over all its element's atoms, and its marks are the means around their 10% and 90% points. Its count includes its share of the bonds, so a formally empty shell has one too.", "What a shell has below the lowest energy that is counted, as in the 2s bands of N, O and F, is left out, so its count can be short.", "Energies are from the valence-band top, and states are counted down to −12 eV, or −17 for Pb 6s and As 4s. A shell may have gaps between its marks, so its centre is a mean and needn't be a level. Weight in a distant band can pull a mark far out, and the centre too.", "The U lowers the filled states of the shell that it acts on and raises the empty ones, so these figures depend on its size.", "The shares of the highest filled and the lowest empty state are means over any states that are degenerate with them. Those within 0.3 eV can differ, since a flatter band nearby can outweigh that state.", "The rest of the states lies in shells that aren't named, such as most elements' outer s, or in no orbital, as between the atoms. Most metals' empty p shells aren't projected on, so their neighbours' counts and shares take in part of that weight.", "These states are calculated without spin–orbit coupling, which would split Pb 6p.", "The remaining notes are on the crystal's structure and ground state.", "r²SCAN+U can choose the wrong magnetic order, or give one to a crystal that really has none."], "caution": "The crystal's structure or ground state is in some doubt; see the notes after the results.", "values": {"filled_shells": {"Pb 6s": {"electrons_per_atom": 1.8, "centre_eV": -5.67, "lower_mark_eV": -8.1, "upper_mark_eV": -0.9}, "Pb 6p": {"electrons_per_atom": 0.8, "centre_eV": -4.14, "lower_mark_eV": -6.8, "upper_mark_eV": -2.1}, "Cr 3d": {"electrons_per_atom": 3.9, "centre_eV": -4.05, "lower_mark_eV": -6.7, "upper_mark_eV": -1.2}, "As 4s": {"electrons_per_atom": 0.7, "centre_eV": -9.97, "lower_mark_eV": -10.5, "upper_mark_eV": -6.7}, "As 4p": {"electrons_per_atom": 1.1, "centre_eV": -6.24, "lower_mark_eV": -7.0, "upper_mark_eV": -3.5}, "O 2p": {"electrons_per_atom": 4.8, "centre_eV": -3.66, "lower_mark_eV": -6.9, "upper_mark_eV": -1.6}}, "shares_within_0.3_eV_of_the_valence_band_top_percent": {"O 2p": 69, "Pb 6s": 23, "Cr 3d": 2, "As 4p": 1, "Pb 6p": 1, "the rest": 3}, "shares_within_0.3_eV_of_the_conduction_band_bottom_percent": {"Cr 3d": 52, "O 2p": 39, "Pb 6s": 2, "Pb 6p": 2, "As 4p": 1, "the rest": 3}, "shares_of_the_highest_filled_state_percent": {"O 2p": 71, "Pb 6s": 24, "As 4p": 1, "the rest": 3}, "shares_of_the_lowest_empty_state_percent": {"Cr 3d": 58, "O 2p": 35, "Pb 6p": 2, "As 4p": 2, "the rest": 3}}, "structure": {"cell": {"a": 4.949, "c": 5.279}, "sites": [["Pb", "1a", 0, 0, 0], ["Cr", "1d", "1/3", "2/3", 0.5], ["As", "1f", "2/3", "1/3", 0.5], ["O", "6l", 0.397, 0.0044, 0.6986]], "relaxed_in": "r²SCAN+U (U = 1 eV on Cr)", "starting_structure": "a calculated one from the Alexandria database"}, "ground_state": {"method": "r²SCAN+U", "program": "our DFT code", "energy_above_hull_meV_per_atom": 93, "magnetic_order": "antiferromagnetic"}, "notes_on_the_results": {"notes": ["The remaining notes are on the crystal's structure and ground state.", "Started from a learned potential's guess instead, DFT relaxes the crystal into another form, with space group P312 and 10.98 Å³ per atom, which is 25 meV per atom lower, and which the energy above the hull doesn't count.", "The electrons with a U may settle in several states, and this is the lowest that a search found in this cell.", "In our tests on oxides of tetravalent or pentavalent Cr, so narrow a gap in r²SCAN with a U was typically a quarter of HSE06's. So it may be several times too narrow, though the only one that we could set against measurement was too wide."]}, "run_times": {"this_property": ["Our DFT code, r²SCAN+U single point with density of states (18 atoms, 147 k-points, 1,014-point k-mesh for the density of states, spin-polarised): 65 s on 16 vCPUs (Intel Xeon)."]}}